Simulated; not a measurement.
{"formula": "USnBr6", "space_group": "P-1", "property": "band gap", "method": {"name": "HSE06, without phonons or spin–orbit coupling", "program": "dft", "known_error": "We have no test on such magnets, and in our tests on four magnetic dioxides of actinides HSE06 missed the measured gap by 0.3 eV on average."}, "notes": ["Whether the gap is direct is judged in the zone of the magnetic cell, which is twice as large as the crystal's primitive cell and folds its bands.", "Spin–orbit coupling, which is left out, splits a partly filled f shell, and may change this gap markedly.", "The remaining notes are on the crystal's structure and ground state.", "A partly filled 5f shell has several states in r²SCAN, and a calculation can end in one that is up to 0.1 eV per atom above the lowest, with another gap and another ranking of the magnetic orders. An order of the 5f electrons can distort a crystal far more here than it really does: in our tests it strained a cubic one by 3.5%.", "The ground state's moments on uranium are the spins alone, without the orbital moments that spin–orbit coupling brings. The real moments on uranium, and their order, may be quite different, or they may vanish.", "r²SCAN puts the filled 5f levels of uranium too high and the empty ones too low, so the real gap may be much wider than r²SCAN's, as it was by 1.5 to 2 eV in our tests of three dioxides.", "r²SCAN+rVV10 can choose the wrong magnetic order, or give one to a crystal that really has none."], "caution": "The crystal's structure or ground state is in some doubt; see the notes after the results.", "structure": {"cell": {"a": 7.325, "b": 7.328, "c": 12.666, "alpha": 95.39, "beta": 96.01, "gamma": 119.54}, "sites": [["U", "2i", 0.0831, 0.4158, 0.2501], ["Sn", "2i", 0.4205, 0.0856, 0.259], ["Br", "2i", 0.0604, 0.7032, 0.1266], ["Br", "2i", 0.1155, 0.1394, 0.3769], ["Br", "2i", 0.1819, 0.523, 0.6281], ["Br", "2i", 0.2823, 0.9349, 0.8743], ["Br", "2i", 0.3395, 0.3483, 0.122], ["Br", "2i", 0.4394, 0.7627, 0.3805]], "relaxed_in": "r²SCAN+rVV10", "starting_structure": "a guess, made by putting other elements into another crystal's structure, and relaxing or resizing it with learned potentials"}, "values": {"band_gap_eV": 2.65, "gap_type": "indirect, but nearly direct", "least_direct_gap_eV": 2.67, "band_gap_with_spin_orbit_eV": null}, "ground_state": {"method": "r²SCAN+rVV10", "program": "dft", "energy_above_hull_meV_per_atom": 17, "band_gap_eV": 1.06, "band_gap_with_spin_orbit_eV": 0.93, "magnetic_order": "antiferromagnetic"}, "notes_on_the_results": {"notes": ["HSE06 with spin–orbit coupling isn't set up here for magnets. The change that the coupling makes in r²SCAN+rVV10 would leave a gap of 2.53 eV, but what it does to this partly filled shell there needn't hold in HSE06.", "The remaining notes are on the crystal's structure and ground state.", "The crystal's relaxation began in space group C2/c with 16 atoms in the primitive cell, and didn't keep that symmetry.", "The ground state's band edges weren't searched for again with spin–orbit coupling, so its gap with that may be too wide."]}, "run_times": {"this_property": ["HSE06 single point with band energies, 2 runs (32 atoms, 4 k-points, bands at 7 k-points, spin-polarised): 36 to 46 min each on 32 vCPUs (Intel Xeon).", "PBEsol+U single point, 2 runs (32 atoms, 4 k-points, spin-polarised): 21 s to 4.5 min each on 4 vCPUs (AMD EPYC).", "PBEsol+U search for the lowest filling of the orbitals (32 atoms, 4 k-points, spin-polarised, light settings): 6.3 min on 4 vCPUs (AMD EPYC).", "Together these used 44 vCPU-hours."]}}